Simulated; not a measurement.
{"formula": "Sr5P8", "space_group": "C2/m", "property": "point defect", "of": {"defect": "N on P's site", "site": ["P", "4i", 0.2891, 0, 0.7391]}, "method": {"name": "r²SCAN+rVV10 supercell at one k-point, searched from several starting structures in PBEsol, corrected for its size, and set against HSE06's band edges", "program": "VASP 6.6.1, with our DFT code for the band edges and the permittivity, and pydefect 0.10.1 for the correction"}, "notes": ["Charges from +2 to −2 were calculated, in a supercell of 52 atoms whose images lie 11.4 Å apart. There, at one mean-value k-point, away from Γ, VASP relaxed 17 defect structures with PBEsol, and then, with r²SCAN+rVV10, the best at each charge that the defect held. A relaxation stops, often at its first step in the second functional, once it is predicted to gain under 4 meV more in the first or 8 meV in the second, and that gain is counted. One that runs out of steps may have up to 50 meV left. The size correction (after Kumagai and Oba) uses a static permittivity of 14 to 23 by axis. Of three sites it is on the one that is lowest at a charge of 0, by 0.12 and 2.90 eV in PBEsol. Its other charges were started only there, and on another site its levels may differ.", "N₂ is taken as no richer than at 1000 K and 1 bar, and all else is at 0 K.", "The remaining notes are on the crystal's structure and ground state.", "The gap in r²SCAN+rVV10 is typically 20 to 30% too narrow, by our tests."], "caution": "Some of these results are doubtful; see the notes after them.", "values": {"host_band_gap_eV": 1.87, "stable_charges": [0], "transition_levels": [], "formation_energy_with_fermi_level_at_valence_band_top_eV": {"0": 1.23, "-1": 3.73, "-2": 5.48}, "formation_energy_with_fermi_level_in_mid_gap_eV": 1.23, "growth_for_these_energies": {"favours_the_defect": "most", "chemical_potentials_from_elements_at_0_K_eV": {"N": -1.24, "P": -0.29}, "in_equilibrium_with": ["solid Sr₃P₄ from the Materials Project", "solid SrP₃ from the Materials Project", "solid SrP₂N₄ from the Materials Project"]}}, "structure": {"cell": {"a": 7.219, "b": 12.406, "c": 7.826, "beta": 108.19}, "sites": [["Sr", "2a", 0, 0, 0], ["Sr", "4g", 0, 0.3234, 0], ["Sr", "4h", 0, 0.1651, 0.5], ["P", "4i", 0.2891, 0, 0.7391], ["P", "4i", 0.4481, 0, 0.3393], ["P", "8j", 0.2245, 0.3527, 0.7352]], "relaxed_in": "r²SCAN+rVV10", "starting_structure": "a calculated one, made by putting other elements into a structure from the Materials Project or the Crystallography Open Database and relaxing it with the learned potential PET-OMat"}, "ground_state": {"method": "r²SCAN+rVV10", "program": "our DFT code", "energy_above_hull_meV_per_atom": 5, "magnetic_order": "none"}, "notes_on_the_results": {"notes": ["Aligned by the mean electrostatic potential, HSE06's valence-band top lies 0.32 eV below r²SCAN+rVV10's, and its conduction-band bottom 0.14 eV above r²SCAN+rVV10's, whose gap is 1.41 eV with the supercell's settings. Unless it is said below, a deep level stays put while those edges move, so its depth changes by that edge's shift.", "The defect is neutral at every Fermi level, with no level in the gap. No negative state was found to be stable in the gap (though the crossing (0/−2) lies only 0.26 eV inside the conduction band).", "At a charge of 0, it has 1 P at 1.62 Å, where P had 1 P at 2.17 Å, and lies 0.4 Å off the site.", "At a charge of −2 it or the atoms near it can rearrange, but the best such structure that was found misses being stable by 0.52 eV where it comes nearest: it has 1 P at 1.66 Å, where P had 1 P at 2.17 Å, and lies 0.6 Å off the site, and one P atom has moved 0.7 Å towards the defect's site.", "These energies put the crystal 5 meV per atom above its competing phases of other formulas, which is within the functional's error, so it is taken as level with them, which narrows the chemical potentials' range or fixes them.", "At a charge of −1, where it isn't stable, the last carriers may be the band's own, which only so small a cell holds near the defect. An electron that might trap itself beside it wasn't sought. Only the nearest neighbours are listed, so longer bonds may be left out."], "on_the_method": {"known_error": "This sort of defect wasn't checked systematically, but donors' levels deeper than 0.1 eV were 0.4 eV from measured ones on average, and anion vacancies' 0.6 eV; formation energies were 0.5 eV off for Schottky and Frenkel pairs, nearly all in halides, and a like calculation of neutral oxygen vacancies was 0.8 eV off."}}, "run_times": {"this_property": ["Our DFT code, r²SCAN single point, 2 runs (13 atoms): 5 s (30 k-points) and 23 s (120 k-points) on 4 vCPUs (AMD EPYC).", "Our DFT code, r²SCAN single point with band energies, 2 runs (13 atoms, 30 k-points): 6 s (bands at 46 k-points) and 10 s (bands at 78 k-points) on 16 vCPUs (AMD EPYC).", "Our DFT code, r²SCAN single point with band energies, 2 runs (13 atoms, 30 k-points): 13 s (bands at 10 k-points) and 14 s (bands at 30 k-points) on 4 vCPUs (AMD EPYC).", "Our DFT code, HSE06 single point with band energies (13 atoms, 48 k-points, bands at 6 k-points): 2.8 min on 16 vCPUs (AMD EPYC).", "Our DFT code, r²SCAN single point with band energies (13 atoms, 63 k-points, bands at 4 k-points): 12 s on 4 vCPUs (Intel Xeon).", "Our DFT code, r²SCAN DFPT Γ-point phonons, permittivity and Born charges with their ground state (13 atoms, 84 k-points, further k-points of its own for the field's response): 74 s on 16 vCPUs (AMD EPYC).", "pydefect, finite-size charge corrections, 24 runs: 2 to 5 s each on 4 vCPUs, summing to 63 s.", "Its runs, timed or not, include those on the perfect crystal, and any on an element, but not those behind its hull of competing phases."]}}